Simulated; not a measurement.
{"formula": "BaMoO4", "space_group": "I4_1/amd", "property": "band gap", "method": {"name": "HSE06, without phonons or spin–orbit coupling, but for the values that name the coupling", "program": "dft"}, "notes": ["Coordinates of k are in the reciprocal axes of the conventional cell."], "caution": "The crystal's structure or ground state is in some doubt; see the notes after the results.", "values": {"band_gap_eV": 5.42, "gap_type": "indirect", "valence_top_at": "zone-boundary point k = (0.5, 0, 0.5)", "conduction_bottom_at": "Γ", "least_direct_gap_eV": 5.46, "least_direct_gap_at": "Γ", "band_gap_with_spin_orbit_eV": 5.42}, "measured": ["Measured on BaMoO4 (I41/a): band gap 4.43 eV (Urbach fit of absorption edge).", "Measured on BaMoO4 (I41/a): optical gap 4.43 eV (at an unstated temperature, by optical absorption, on a single crystal).", "Measured on BaMoO4 (scheelite, I41/a): optical gap 4.47 eV (powder, ball-milled 30 min at 850 rpm, crystallite size 27 nm, UV-Vis absorption).", "Measured on BaMoO4 (scheelite, I41/a): optical gap 4.3 eV (powder, solid-state synthesis at 900 C, crystallite size 154 nm, UV-Vis absorption)."], "structure": {"origin_choice": 2, "cell": {"a": 8.018, "c": 7.14}, "sites": [["Ba", "4a", 0, 0.75, 0.125], ["Mo", "4b", 0, 0.25, 0.375], ["O", "16h", 0, 0.076, 0.2227]], "relaxed_in": "r²SCAN", "starting_structure": "a calculated one from the Open Quantum Materials Database"}, "ground_state": {"method": "r²SCAN", "program": "dft", "energy_above_hull_meV_per_atom": 35, "band_gap_eV": 4.36, "magnetic_order": "none"}, "notes_on_the_results": {"notes": ["Spin–orbit coupling doesn't change the gap in r²SCAN on this structure, and so is taken not to change HSE06's.", "The remaining notes are on the crystal's structure and ground state.", "The crystal lies 35 meV per atom above another structure of this formula, a measured one (COD 2300459) in space group I4_1/a."], "on_the_method": {"known_error": "In our tests on 35 oxides of early transition metals to which it gave over 4 eV, HSE06's gap was always wider than the measured one, mostly an edge of absorption, by 1.0 eV on average."}}, "run_times": {"this_property": ["HSE06 single point with band energies (12 atoms, 3×3×3 k-mesh, bands at 4 k-points): 10 s on 16 vCPUs (AMD EPYC).", "r²SCAN+SOC single point with band energies (12 atoms, 45 k-points, with a search for the band edges over many further k-points): 15 s on 16 vCPUs (AMD EPYC).", "Together these used 6.7 vCPU-minutes.", "Of these, the runs added for a study of the band edges with spin–orbit coupling (methods run: r²SCAN+SOC) used 4.0 vCPU-minutes.", "A calculation may also rest on runs that weren't added for it."]}}